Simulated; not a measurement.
{"property": "migration barrier of a dopant or an impurity", "host": "ZnSe", "host_structure": "zinc-blende", "guest": "La", "defect": "interstitial La", "charge": 3, "unpaired_electrons": 0, "choice_of_charge": "Only this charge was tried. It needn't be the stable one at a given Fermi level.", "definition": "The highest point of the lowest path that was found on which the guest can travel without end in at least one direction, counted from the defect's lowest form (a form is a relaxed local minimum), at a fixed charge and spin. As for diffusion in equilibrium, the path needn't pass through that form, though a guest that starts there has to get out of it first. The guest may take a host atom's site while that atom stays beside it (within 3.3 Å for the lowest form, unless the path has a lower one, and about 4.7 Å on the way, or 0.3 Å more in the larger cell). It leaves out the energy to form the defect, and any trapping at others.", "method": "Plane-wave PAW DFT in our DFT code, on the host's r²SCAN lattice, with the supercell fixed and all atoms free. Forms were relaxed from many starts and joined by climbing-image elastic bands, in r²SCAN at 420 eV, in 64 sites with 2×2×2 k-points. The search then went on from its low forms and hops in 128 sites with one mean-value k-point. In all it took 61 relaxations and 50 bands in r²SCAN. r²SCAN's barrier is from single points on the deciding structures, at 520 eV with 2×2×2 k-points. HSE06's adds to each of those the change from r²SCAN to HSE06 in the 64-site cell, where both relaxed the forms and the bands. HSE06 had no search of its own. The barrier has no spin polarisation. Single points at 420 eV, with the searches' k-points, then tested the lowest form and the highest saddle against r²SCAN's triplet and, if that lay under 2.5 eV above, against a start with opposite spins. Warnings about magnetism can come from those. A charged cell has a uniform background, and no correction, which would nearly cancel in a barrier. There is no zero-point, thermal, spin–orbit or added dispersion term.", "known_errors": "Against measured barriers of interstitials, r²SCAN missed 13 in covalent semiconductors, mostly silicon, by 0.11 eV on average (at worst 0.75 too low); 5 of H, Li and He in TiO₂, SnO₂ and In₂O₃ by 0.42 eV on average (at worst 1.15 too low); and 10 loosely measured ones, most in nitrides, by 0.43 eV on average (at worst 1.15 too low). HSE06 did about as well. None was of a halogen or in HfO₂, ZrO₂ or Al₂O₃, and a measured barrier can include trapping or be along a harder direction. The search can miss a lower form or path. A second one, with other random starts and twice the effort, moved 3 of 97 barriers by over 0.1 eV. VASP, on the same structures, came within 0.02 eV of 18 r²SCAN barriers of closed-shell defects in hosts with a gap, on average, and 0.11 at worst.", "migration_barrier_eV": {"r2SCAN": 0.56, "HSE06": 0.55}, "r2SCAN_barrier_is_for_travel": "in all three dimensions", "directions": {"about": "These are r²SCAN's as relaxed, and those by extent count from form A. Directions and planes are in the conventional cell, and stand for their equivalents, which together may span more dimensions than one path does. All but the lowest had a lighter search, and so are upper bounds.", "r2SCAN_barriers_by_extent_of_travel_eV": {"in all three dimensions": 0.57}}, "path": {"about": "Structures and energies here are r²SCAN's as relaxed, before the final single points, and energies count from form A. A letter stands for all of a form's copies by symmetry, and a hop may be taken either way. Up to five of the lowest forms are listed, with those on the path. Other atoms than those named may lie well off their sites.", "forms": {"A": {"r2SCAN_energy_eV": 0.0, "is": "La between the sites, with a displaced Zn atom 3.6 Å from it. Nearest to the guest are 3 Se at 2.79 to 2.87 Å, 3 Zn at 3.31 to 3.40 Å and 1 Se at 3.38 Å."}, "B": {"r2SCAN_energy_eV": 0.5, "is": "La between the sites. Nearest to the guest are 3 Se at 2.85 to 2.86 Å, 3 Se at 3.06 to 3.08 Å and 4 Zn at 3.08 to 3.09 Å."}, "C": {"r2SCAN_energy_eV": 0.59, "is": "La between the sites. Nearest to the guest are 5 Se at 2.77 to 3.02 Å, 4 Zn at 2.96 to 3.07 Å and 1 Se at 3.24 Å."}, "D": {"r2SCAN_energy_eV": 1.38, "is": "La between the sites. Nearest to the guest are 4 Se at 2.71 to 2.72 Å and 6 Zn at 3.19 to 3.20 Å."}}, "hops": [{"hop": 1, "between": ["B", "A"], "largest_moves": "Zn by 2.2 Å and La by 1.1 Å", "r2SCAN_energies_along_it_eV": [0.5, 0.54, 0.55, 0.57, 0.54, 0.34, 0.14, 0.06], "is_the_highest": true}, {"hop": 2, "between": ["A", "A"], "largest_moves": "La by 2.1 Å", "r2SCAN_energies_along_it_eV": [0.0, 0.11, 0.19, 0.16, 0.05, 0.0]}], "a_sequence_of_hops_that_repeats": [1, 2, 1], "at_the_highest_saddle": "Nearest to the guest are 5 Se at 2.76 to 3.11 Å, 4 Zn at 3.01 to 3.19 Å and 1 Se at 3.36 Å."}, "r2SCAN_as_relaxed_by_sites_in_the_supercell_eV": {"64": 0.53, "128": 0.57, "64, for the larger cell's form and saddle": 0.53}, "structures": {"about": "The cells are the host's r²SCAN ones. The atoms are those within 4.5 Å of the guest, in Å from it, as r²SCAN relaxed them. The saddle needn't lie beside the lowest form.", "space_group": "F-43m (216)", "conventional_cell_ang": [[5.666, 0.0, 0.0], [0.0, 5.666, 0.0], [0.0, 0.0, 5.666]], "supercell_ang": [[0.0, 11.332, 11.332], [11.332, 0.0, 11.332], [11.332, 11.332, 0.0]], "lowest_form": ["La 0.00 0.00 0.00", "Se 0.90 2.48 0.90", "Se 0.90 -0.90 -2.48", "Se -2.53 -0.95 0.95", "Zn 2.28 -2.22 -0.91", "Zn 2.28 0.91 2.23", "Se -1.93 1.96 -1.96", "Zn -0.67 -2.36 2.36", "Se 3.42 -0.62 0.62", "Se 0.66 -3.42 0.60", "Se 0.66 -0.60 3.43", "Zn -3.49 0.65 -0.64", "Zn 2.21 3.69 -0.79", "Zn 2.21 0.79 -3.69", "Zn -0.77 -2.20 -3.72", "Zn -0.77 3.72 2.20", "Zn -3.74 -2.35 -0.81", "Zn -3.74 0.81 2.36"], "highest_saddle": ["La 0.00 0.00 0.00", "Se 2.65 0.58 0.51", "Se -0.66 0.23 -2.77", "Se -0.77 -2.77 0.33", "Zn 1.15 2.04 1.90", "Se -0.49 0.34 3.03", "Se -0.49 3.07 0.22", "Zn -2.14 1.84 -1.36", "Zn -2.25 -1.10 1.92", "Zn -0.02 -2.48 -2.01", "Se -3.34 0.30 0.21", "Se 2.29 -2.47 -2.56", "Zn 3.86 -1.15 1.77", "Zn 3.84 1.85 -1.23"]}, "warnings_in_any_run_including_those_set_aside": {"cutoff_below_recommended": "The cutoff of 420 eV is below the recommended 500 eV.", "neb_end_point": "The last end point has a residual force of 0.0577 eV/Å, so the barrier from this end point is underestimated.", "lost_moment": "An atom or the cell lost its initial magnetic moment."}, "run_times": ["a first look at one charge, with several r²SCAN relaxations side by side, in our DFT code (65 atoms): 887 s on 16 vCPUs (AMD EPYC).", "a stretch of the search, which is many r²SCAN relaxations and elastic bands, in our DFT code, 4 runs (65 to 129 atoms): 3,270 to 6,473 s each on 16 vCPUs (AMD EPYC).", "r²SCAN single point, in our DFT code, 2 runs (65 atoms): 90 to 107 s each on 16 vCPUs (AMD EPYC).", "r²SCAN single point, at the higher cutoff and on the finer mesh, in our DFT code, 2 runs (129 atoms): 134 to 170 s each on 16 vCPUs (AMD EPYC).", "relaxations in r²SCAN and then in HSE06, in our DFT code (65 atoms): 377 s on 16 vCPUs (Intel Xeon).", "elastic bands in r²SCAN and then in HSE06, with their ends' relaxations, in our DFT code (65 atoms): 1,721 s on 16 vCPUs (AMD EPYC).", "HSE06 single point, in our DFT code (65 atoms): 253 s on 16 vCPUs (AMD EPYC).", "r²SCAN single points that test a closed shell against spin-polarised states, in our DFT code (129 atoms): 365 s on 16 vCPUs (AMD EPYC).", "r²SCAN and HSE06 single points that test a closed shell against spin-polarised states, in our DFT code, 2 runs (65 atoms): 952 to 1,101 s each on 16 vCPUs (AMD EPYC)."]}